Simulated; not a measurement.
{"formula": "Ni4Pt5", "space_group": "C2/m", "property": "magnetocrystalline anisotropy and orbital moments", "method": {"name": "r²SCAN with spin–orbit coupling, in the projected form, by second variation, summed by tetrahedra, without the spins' canting", "program": "dft", "known_error": "On 20 ferromagnetic metals in our tests, given their measured structures and orders, it had the measured easy direction for 16 and the anisotropy constant within a factor of two for 10, but another order can reverse its sign. r²SCAN has no unique form for spins that can tilt. On 60 random magnets with small cells, in the DFT code but with smearing, older PAW data and coarser k-meshes, the spin–orbit part in its multicollinear form, which we trust less, differed from the projected form's by a median of 21%, and had the other sign for 6."}, "notes": ["The anisotropy field is 2K/M, the magnetic hardness is √(K/μ₀M²), and the bound on the energy product is for a coercivity as large as that field.", "With so heavy an element, second variation can be a third off a self-consistent result.", "The anisotropy is for 0 K, and includes the dipolar energy. We haven't tested the orbital moments against measurements.", "An element's sites are numbered as they come in the structure.", "The remaining notes are on the crystal's structure and ground state.", "r²SCAN can give a metal moments that are too large, or that the real one lacks, and can choose the wrong order."], "structure": {"cell": {"a": 8.441, "b": 3.76, "c": 8.034, "beta": 108.33}, "sites": [["Ni", "4i", 0.3346, 0, 0.1117], ["Ni", "4i", 0.3363, 0, 0.4435], ["Pt", "2a", 0, 0, 0], ["Pt", "4i", 0.0083, 0, 0.3397], ["Pt", "4i", 0.3227, 0, 0.7762]], "relaxed_in": "r²SCAN", "starting_structure": "a calculated one from the Alexandria database"}, "values": {"anisotropy_constant_MJ_per_m3": 1.48, "anisotropy_energy_meV_per_magnetic_atom": 0.28, "easy_axis": "[0.18 0 1]", "hard_axis": "b", "direction_is_clear_of_the_k_point_error": true, "anisotropy_field_T": 6.9, "magnetic_hardness_parameter": 2.51, "bound_on_the_energy_product_kJ_per_m3": 59, "spin_magnetisation_T": 0.54, "orbital_moments_μB": {"spins along [0.18 0 1]": {"Ni1": -0.003, "Ni2": -0.009, "Pt1": 0.123, "Pt2": 0.143, "Pt3": 0.09}, "spins along [1 0 0.15]": {"Ni1": 0.031, "Ni2": 0.014, "Pt1": 0.076, "Pt2": 0.113, "Pt3": 0.112}}}, "ground_state": {"method": "r²SCAN", "program": "dft", "energy_above_hull_meV_per_atom": 39, "magnetic_order": "ferromagnetic"}, "notes_on_the_results": {"notes": ["Spin–orbit coupling is added to the collinear state by second variation. In r²SCAN the spin moments within atomic spheres are Ni1 1.00, Ni2 0.98, Pt1 0.36, Pt2 0.41, Pt3 0.43 μB. The magnetic atoms are taken to be those of Ni1 and Ni2.", "The easiest direction is [0.18 0 1]. Spins along [1 0 0.15] cost 0.280 meV per magnetic atom more, and along b, the hardest, 0.549. The barrier between the first two is K = 1.48 MJ/m³, to within about 0.17 from the k-points and how they are summed.", "In meV per magnetic atom, the energy along [1 0 0.15] less that along [0.18 0 1] is made of +0.293 from spin–orbit coupling in second variation with smearing, −0.013 from removing the smearing and +0.001 from the dipolar fields between the atoms (without a sample's shape). Half the change in each element's spin–orbit energy is Ni −0.364, Pt +0.712. That splits what two elements cause together equally between them, and would add up to the first part if second order were exact.", "Orbital moments are means over a site's atoms, projected on orthogonalised (Löwdin) atomic orbitals, in second variation, and positive where parallel to the atom's spin.", "The dipolar part is summed over the spin density of the run without spin–orbit coupling. It leaves out each atom's field on itself, taking an atom to be all the points that lie nearest to it.", "In its projected form, r²SCAN sees the spin density only along the direction that is being tested, so a tilt of the spins away from that direction has no exchange field. Symmetry lets the spins cant when they lie along some of these directions. The projected form leaves out the energy of that canting, which can exceed the whole anisotropy, and reverse its sign.", "The finest k-mesh has 10,935 points. The directions' energies are summed on it by tetrahedra, which have no smearing but converge more slowly with the k-mesh. The density, the spin and orbital moments and the elements' shares have a Gaussian smearing of 0.1 eV. The PAW data and the cutoff, of 627 eV, are the defaults of the DFT code."]}, "run_times": {"this_property": ["r²SCAN single point (9 atoms, 405 k-points, spin-polarised): 53 s on 8 vCPUs (Intel Xeon).", "NumPy and SciPy, dipolar sum over the spin density: 4 s on 8 vCPUs (Intel Xeon).", "r²SCAN single point with force-theorem magnetic anisotropy, continued from the converged state, 2 runs (9 atoms, 405 k-points, spin-polarised): 7.8 min (3,240-point k-mesh for the non-self-consistent bands) and 26 min (10,935-point k-mesh for the non-self-consistent bands) on 8 vCPUs (Intel Xeon).", "Together these used 4.7 vCPU-hours."]}}